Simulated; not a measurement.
{"formula": "CoVSe3", "space_group": "Ama2", "property": "electric field gradients and quadrupole couplings", "method": {"name": "r²SCAN+rVV10", "program": "dft", "known_error": "In our tests on 74 crystals, none a known magnet or with a U, 83 quadrupole couplings lay typically 10% from the measured ones, but small ones can be far off, and in four salts with nearly degenerate d orbitals Fe's Mössbauer splittings were mostly 1.6 to 3 times too large."}, "notes": ["The gradients are for atoms at rest. Vzz is the tensor's principal value of largest size. A coupling is the size of eQVzz/h, for the isotope's tabulated quadrupole moment Q (Stone, IAEA, INDC(NDS)-0833, 2021). A site's number counts its element's sites in the structure's order.", "The gradients are those of the magnetic state, whose order, uneven filling of the orbitals or slight distortion can give a site a gradient or an asymmetry that the structure's symmetry forbids. Where it makes a site's atoms differ, the largest is given. An NQR line leaves out the hyperfine field of that order, which would split it.", "The remaining notes are on the crystal's structure and ground state.", "r²SCAN's large moments can open a gap in a chalcogenide or pnictide of Fe, Co or Ni that is really a metal, as FeSe is, though a real gap may also be over twice as wide.", "r²SCAN+rVV10 can choose the wrong magnetic order, or give one to a crystal that really has none."], "caution": "The crystal's structure or ground state is in some doubt; see the notes after the results.", "structure": {"cell": {"a": 3.577, "b": 21.245, "c": 5.803}, "sites": [["Co", "4b", 0.25, 0.1323, 0], ["V", "4b", 0.25, 0.3299, 0.1521], ["Se", "4b", 0.25, 0.1255, 0.3941], ["Se", "4b", 0.25, 0.2334, 0.845], ["Se", "4b", 0.25, 0.4268, 0.3669]], "relaxed_in": "r²SCAN+rVV10", "starting_structure": "a calculated one from the Alexandria database"}, "values": {"sites": {"Co": {"Vzz_1e21_V_per_m2": -5.45, "asymmetry": 0.48, "isotope": "59Co", "quadrupole_coupling_size_MHz": 55.4, "highest_NQR_line_MHz": 11.6}, "V": {"Vzz_1e21_V_per_m2": 4.8, "asymmetry": 0.21, "Vzz_axis": "towards a neighbouring Se", "isotope": "51V", "quadrupole_coupling_size_MHz": 6.03, "highest_NQR_line_MHz": 1.29}, "Se1": {"Vzz_1e21_V_per_m2": 7.04, "asymmetry": 0.46}, "Se2": {"Vzz_1e21_V_per_m2": -4.23, "asymmetry": 0.62}, "Se3": {"Vzz_1e21_V_per_m2": -9.7, "asymmetry": 0.39}}}, "ground_state": {"method": "r²SCAN+rVV10", "program": "dft", "energy_above_hull_meV_per_atom": 148, "magnetic_order": "antiferromagnetic"}, "notes_on_the_results": {"notes": ["By Löwdin's projections, V's d orbitals hold 3.80 electrons, and dxy + dx²−y² − (dxz + dyz)/2 − dz² is +0.25, with z along the axis of Vzz. These counts move charge from anions to cations, so they compare only between sites with like neighbours, and to about 0.03 electron. A positive imbalance makes Vzz more positive, but uneven p orbitals, which aren't counted, often outweigh it.", "The remaining notes are on the crystal's structure and ground state.", "In its magnetic order, a distortion strains the crystal by up to 0.6% and shifts atoms by up to 0.04 Å, which is averaged out in the structure that is given."]}, "run_times": {"this_property": ["r²SCAN+rVV10 single point with electric field gradients (20 atoms, 216 k-points, spin-polarised): 2.7 min on 16 vCPUs (AMD EPYC).", "r²SCAN+rVV10 single point (20 atoms, 216 k-points, spin-polarised): 3.1 min on 16 vCPUs (AMD EPYC).", "Together these used 93 vCPU-minutes."]}}